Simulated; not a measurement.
{"formula": "Ba2HfO4", "space_group": "I4/mmm", "property": "Bader charges", "method": {"name": "r²SCAN, with Bader's analysis of the density", "program": "our DFT code", "known_error": "In our tests on over 100 crystals, our DFT code's and VASP's mean charges of an element differed by 0.01 e in the median, and by about 0.3 e at most, in perchlorates, where our DFT code's match a calculation with all the electrons."}, "notes": ["A Bader charge is not an oxidation state: in a salt it's usually smaller, and in an alloy it also counts how the atoms share the space.", "Our own script averages the atoms' charges, and gives any maximum of the density on a bond between two like atoms of a non-metal or metalloid to those atoms.", "The values leave out spin–orbit coupling.", "The remaining notes are on the crystal's structure and ground state.", "The gap in r²SCAN is typically 20 to 30% too narrow, by our tests."], "structure": {"cell": {"a": 4.167, "c": 13.482}, "sites": [["Ba", "4e", 0, 0, 0.3523], ["Hf", "2a", 0, 0, 0], ["O", "4c", 0, 0.5, 0], ["O", "4e", 0, 0, 0.1561]], "relaxed_in": "r²SCAN", "starting_structure": "a calculated one from the Materials Project"}, "values": {"mean_charges_e": {"Ba": 1.54, "Hf": 2.65, "O": -1.43}, "mean_basin_volumes_Å3": {"Ba": 24.0, "Hf": 9.7, "O": 14.8}}, "ground_state": {"method": "r²SCAN", "program": "our DFT code", "energy_above_hull_meV_per_atom": 0, "magnetic_order": "none"}, "run_times": {"this_property": ["Our DFT code, r²SCAN single point with Bader charges (7 atoms, 400 k-points): 12 s on 4 vCPUs (AMD EPYC)."]}}